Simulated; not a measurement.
{"formula": "Ba5Pd2In", "space_group": "I4/mcm", "property": "magnetic ground state among collinear orders", "method": {"name": "r²SCAN", "program": "dft", "known_error": "On metals with no moment on V to Ni or in an f shell in our tests, it told rightly whether a magnet has a net moment or is an antiferromagnet in 4 of 7, gave moments to 7 of 18 that have no magnetic order, and made weak magnets' moments several times too large. Its competing phases and elements may have used any of our builds. Put on one zero, their energies agreed within 0.13 meV per atom in nine of ten, but about one magnetic run in fifty ended in another state."}, "notes": ["The moments are spins alone, and a site's is that within a sphere whose radius is about 0.4 of its atom's shortest bond.", "The polarisation is averaged over about 0.1 eV."], "caution": "Some of these results are doubtful; see the notes after them.", "structure": {"cell": {"a": 8.732, "c": 16.168}, "sites": [["Ba", "4c", 0, 0, 0], ["Ba", "16l", 0.1714, 0.6714, 0.1355], ["Pd", "8h", 0.3837, 0.8837, 0], ["In", "4a", 0, 0, 0.25]], "relaxed_in": "r²SCAN", "starting_structure": "a calculated one from the Alexandria database"}, "values": {"magnetic_order": "ferromagnetic", "kind_of_order_is_decided_in_this_method": false, "net_moment_μB_per_formula_unit": 0.42, "magnetisation_T": 0.016, "site_moments_μB": {"In": -0.04}, "spin_polarisation_at_fermi_level_percent": 2, "list_of_orders": [{"order": "parallel spins", "energy_meV_per_magnetic_atom": 0}, {"order": "no moments", "energy_meV_per_magnetic_atom": 4.1}]}, "ground_state": {"method": "r²SCAN", "program": "dft", "energy_above_hull_meV_per_atom": 0}, "notes_on_the_results": {"notes": ["By their coarse meshes of k-points, the list's energies can be several meV off.", "The magnetic order is undecided, since the lowest states are too close to rank with confidence. One of them has no moments, and the values are for another. DFT often gives a metal weak moments that the real one lacks, so this one's may not be real.", "No state is clearly lower than this one, of those found from seven collinear starts. The list's distances and energies, per magnetic atom, are from rougher runs with fewer k-points, on the structure relaxed from parallel spins. With the two compared states relaxed and with the full k-points, the best other state lies 3.0 meV per magnetic atom higher. Most of the moment lies outside the spheres of the atoms that count as magnetic, so these energies aren't couplings between those atoms' spins. One rougher run, whose opposed spins are slight within the atomic spheres, ended 0.6 meV per magnetic atom above parallel spins, and isn't counted among the other states. The atoms that count as magnetic here are 4/5 of the Ba and all of the In."]}}